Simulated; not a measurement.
{"material": "amorphous SiO₂/largely crystalline HfO₂ with an oxide layer of Pr, at 10.9×10¹⁴ cations/cm²", "family": "thinner and thicker dipole layers between amorphous silica and largely crystalline hafnia", "design": {"dopant": "Pr", "codopant": null, "share": 50, "cations": 12}, "added_cations_1e14_per_cm2": {"Pr": 10.88}, "method": "Learned potentials made this structure. NEP89 quenched the two films, and PET-MAD relaxed them, and then, with every mass set to 25 u, melted the middle of the stack at 5000 K, held it at 3200 K for 4.5 ps, cooled it to 1400 K in 9 ps and then to 100 K, and relaxed it. r²SCAN in our DFT code at 500 eV (PAW, Γ point, dipole correction) then relaxed it for up to 12 steps, towards 0.12 eV/Å. Atoms tagged 0 stayed where the potentials put them, and those tagged 2 moved as one body. The undoped stacks' and crystalline oxides' values were calculated beforehand in our DFT code, with the same PAW files. A threshold shift is the vacuum step of a blank, which is the same stack with a layer of HfO₂, less this stack's. The learned potential is poor for open 4f shells, so it melted La in place of Pr, and only the DFT relaxation tells the two apart. There Pr is trivalent, with its 4f electrons held in the core, so their levels are left out of the gap. The blank's layer has as many cations as this one. What HSE06 adds to the blank is taken from a blank with eight. No cell was tested for whether bonds still join the silica to the hafnia.", "check_against_measurements": "At this dose the method failed its check. With La, Al and Y, mean shifts from the blank were 0.37 V off, where predicting no shift gives 0.29, though the three came out in the measured order. From the stack with no layer, which wasn't the check's zero, they were 0.20 V off. The measured values were interpolated or scaled from other doses, and the other elements and quantities are unchecked at this one. No measured shift was compared for Pr.", "limits": "There is no silicon channel, gate metal or fixed charge, and the layer was put at the interface by hand. The potentials have no explicit long-range electrostatics. PET-MAD's energies favour large dipoles more than r²SCAN's do, so it probably exaggerates differences between layers. The slab's free faces can set its gap. The melt's height is fixed by an assumed volume for each oxide, which the added thickness mostly repeats.", "note": "This is one small glass. Its step scatters from glass to glass by 0.6 to 1.2 V, depending on the layer, so only the mean of many is a prediction. A state's shares are as our DFT code divides it among the atoms, and another division would give other shares.", "caution": "Some of these results are doubtful; see the notes after them.", "zero_of_the_shifts": "The blank only adds HfO₂ to HfO₂, which should shift nothing, yet its vacuum step lies 0.41 ± 0.05 V from that of the stack with no layer, for an unknown cause. So the zero of these shifts is unsure by about that much, and those from the blank were mostly more negative than the measured ones.", "threshold_shift_of_all_cells_V": {"mean": -0.858, "standard_error": 0.08, "cells": 127, "mean_from_the_stack_with_no_layer": -0.445}, "r2SCAN": {"vacuum_step_hafnia_less_silica_eV": -0.92, "slab_gap_eV": 4.076, "highest_filled_state_shares": {"Si": 0.01, "O": 0.93, "Hf": 0.0, "Pr": 0.06}, "lowest_empty_state_shares": {"Si": 0.01, "O": 0.52, "Hf": 0.23, "Pr": 0.24}, "threshold_shift_V": -1.016, "largest_force_left_eV_per_angstrom": 0.097, "dopants": {"Pr": {"effective_coordination_number": 5.53, "oxygen_bond_angstrom": 2.418, "share_of_its_oxygens_on_Si": 0.61, "share_of_its_oxygens_on_Hf": 0.39}}, "Si_O_Si_bridges": 36, "oxygens_on_one_Si": 24, "O_O_bonds": 0}, "structure_from_the_learned_potentials": {"cell_angstrom": [10.5, 10.5, 31.0], "elements": "Si O Si Si Si O O Si O O Si O O O O O Si O Si O O O O Si O Si Si O O O O Si O O O Si Si Si O O O Si Si Si Si O Si O O O O O O Si O O Si O O O O O O O O O Si O O Si O O Hf Hf O O O O Hf O Hf O O O O O O O Hf O O O O Hf Hf O O O Hf Hf O O Hf Hf O O O Hf O O O O O O O Hf Hf O Hf O O O O O O O O Hf O Hf O Hf Hf O O Hf O Hf O Hf O Hf Hf O O O Pr O O O O O Pr O O O Pr Pr O O O O Pr Pr Pr Pr Pr O Pr O Pr O O Pr", "tags": "000101000001100001110101011000110100001110110110101011000011010011101011212221211122111211212222122122212211221122212211112211121211211221221111111111111111111111111111111111", "positions_angstrom": [[4.517, 4.554, 6.211], [3.075, 4.313, 6.904], [4.161, 9.939, 6.228], [8.177, 7.218, 12.304], [8.043, 7.101, 6.294], [6.205, 1.589, 12.159], [4.951, 3.144, 5.554], [3.866, 0.668, 8.709], [1.1, 3.578, 8.571], [8.564, 9.489, 8.659], [5.426, 1.963, 6.571], [9.847, 9.974, 10.938], [1.948, 9.17, 10.465], [9.339, 2.092, 8.299], [1.422, 2.11, 6.464], [8.844, 5.83, 5.697], [1.598, 0.598, 7.044], [4.405, 5.541, 11.753], [5.741, 0.319, 11.335], [7.099, 10.233, 10.596], [9.036, 8.365, 6.355], [3.978, 3.394, 15.111], [6.899, 2.22, 7.137], [5.367, 1.193, 18.812], [2.257, 0.732, 8.522], [2.78, 2.377, 14.711], [8.461, 9.414, 10.27], [7.51, 6.721, 7.791], [4.508, 1.939, 7.925], [8.569, 0.456, 6.402], [1.112, 10.193, 12.828], [0.39, 6.291, 12.702], [5.689, 4.797, 7.318], [4.332, 1.762, 17.742], [2.621, 10.382, 6.008], [6.006, 6.187, 8.09], [9.541, 4.578, 6.412], [8.461, 1.982, 6.918], [10.032, 2.523, 13.41], [5.656, 6.36, 9.664], [8.322, 7.892, 10.82], [9.264, 9.726, 7.192], [7.791, 4.28, 15.771], [10.402, 2.754, 14.973], [1.624, 3.633, 7.018], [4.51, 0.58, 10.18], [0.989, 7.328, 15.637], [5.227, 0.574, 5.756], [2.849, 2.012, 13.156], [0.638, 4.596, 6.153], [7.169, 4.163, 14.311], [5.017, 7.252, 7.369], [1.27, 5.085, 12.112], [5.882, 5.557, 11.124], [9.304, 4.631, 8.046], [4.519, 5.859, 5.22], [5.155, 7.275, 5.743], [0.322, 10.137, 7.237], [1.436, 3.317, 15.035], [6.981, 3.28, 16.844], [6.736, 7.377, 5.359], [9.397, 3.798, 15.729], [4.384, 8.617, 5.321], [4.37, 9.854, 7.867], [0.978, 6.414, 14.244], [9.828, 3.353, 10.512], [0.764, 9.293, 11.533], [8.979, 3.137, 5.896], [1.561, 8.795, 15.315], [10.008, 3.449, 8.931], [3.551, 5.451, 21.763], [5.12, 5.521, 16.186], [3.613, 2.917, 24.26], [0.112, 3.777, 20.359], [8.856, 1.506, 23.775], [3.615, 1.545, 25.734], [1.866, 4.035, 23.958], [0.402, 7.758, 12.015], [0.114, 2.92, 24.255], [3.149, 7.74, 12.852], [3.482, 9.132, 20.642], [3.546, 7.89, 22.19], [5.362, 1.506, 23.774], [3.611, 6.804, 25.705], [8.758, 2.52, 20.194], [1.78, 6.473, 16.752], [1.895, 7.929, 20.065], [1.868, 9.291, 23.946], [3.518, 4.066, 20.299], [5.483, 4.984, 20.192], [7.114, 4.365, 25.779], [0.174, 2.605, 22.062], [3.61, 4.362, 25.78], [0.117, 8.175, 24.226], [5.362, 5.513, 25.344], [8.862, 4.032, 23.963], [0.039, 5.345, 21.809], [3.62, 9.601, 25.764], [8.867, 0.25, 25.352], [1.736, 6.529, 21.613], [5.362, 4.033, 23.968], [0.116, 4.365, 25.773], [7.116, 8.171, 24.23], [5.341, 1.226, 21.75], [0.113, 6.805, 25.698], [5.359, 6.76, 23.752], [3.619, 0.099, 22.072], [8.938, 6.615, 21.548], [5.371, 9.289, 23.949], [1.866, 6.764, 23.748], [8.883, 10.381, 19.923], [3.698, 2.693, 21.992], [7.111, 1.547, 25.736], [0.118, 9.602, 25.764], [0.116, 1.546, 25.725], [8.792, 1.085, 21.621], [3.618, 8.172, 24.228], [7.111, 6.805, 25.707], [5.4, 6.492, 21.649], [0.264, 10.28, 18.193], [7.237, 5.356, 21.956], [6.186, 7.929, 17.755], [8.858, 6.761, 23.749], [7.12, 9.602, 25.77], [8.23, 9.934, 16.132], [4.891, 7.733, 20.061], [0.155, 0.105, 21.674], [1.865, 5.513, 25.337], [0.098, 7.902, 22.058], [7.111, 2.918, 24.261], [2.069, 10.49, 20.0], [7.196, 3.933, 20.591], [8.863, 5.512, 25.339], [0.08, 3.378, 18.332], [1.958, 2.592, 20.092], [5.369, 0.25, 25.353], [1.87, 1.508, 23.773], [0.17, 9.338, 20.012], [8.866, 9.29, 23.947], [1.869, 0.251, 25.35], [9.257, 5.969, 12.576], [1.889, 1.274, 21.666], [4.954, 3.672, 16.811], [7.113, 7.818, 21.884], [6.986, 0.127, 21.663], [4.523, 7.932, 15.285], [7.036, 8.95, 19.627], [8.267, 8.263, 13.52], [3.806, 4.386, 18.268], [10.361, 1.394, 15.843], [6.698, 0.568, 18.25], [1.744, 5.128, 20.018], [1.273, 2.862, 11.757], [9.948, 7.533, 16.1], [7.965, 5.71, 16.507], [5.61, 2.399, 19.942], [3.852, 8.044, 10.83], [8.807, 1.178, 17.724], [5.02, 9.636, 12.177], [4.846, 0.016, 19.831], [7.03, 2.646, 22.15], [8.833, 5.063, 19.916], [9.952, 5.754, 17.759], [7.027, 7.87, 15.715], [9.918, 9.764, 14.681], [3.8, 5.95, 14.03], [4.104, 6.919, 17.651], [6.686, 6.528, 12.211], [3.388, 9.693, 14.078], [6.72, 4.274, 10.779], [1.76, 1.467, 17.842], [9.322, 7.69, 19.753], [2.735, 1.065, 15.635], [7.855, 3.158, 12.311]]}, "structure_after_r2SCAN": {"cell_angstrom": [10.5, 10.5, 31.0], "elements": "Si O Si Si Si O O Si O O Si O O O O O Si O Si O O O O Si O Si Si O O O O Si O O O Si Si Si O O O Si Si Si Si O Si O O O O O O Si O O Si O O O O O O O O O Si O O Si O O Hf Hf O O O O Hf O Hf O O O O O O O Hf O O O O Hf Hf O O O Hf Hf O O Hf Hf O O O Hf O O O O O O O Hf Hf O Hf O O O O O O O O Hf O Hf O Hf Hf O O Hf O Hf O Hf O Hf Hf O O O Pr O O O O O Pr O O O Pr Pr O O O O Pr Pr Pr Pr Pr O Pr O Pr O O Pr", "tags": "000101000001100001110101011000110100001110110110101011000011010011101011212221211122111211212222122122212211221122212211112211121211211221221111111111111111111111111111111111", "positions_angstrom": [[4.517, 4.554, 6.211], [3.075, 4.313, 6.904], [4.161, 9.939, 6.228], [8.17, 7.126, 12.218], [8.043, 7.101, 6.294], [6.126, 1.35, 12.227], [4.951, 3.144, 5.554], [3.866, 0.668, 8.709], [1.1, 3.578, 8.571], [8.564, 9.489, 8.659], [5.426, 1.963, 6.571], [9.714, 9.944, 10.976], [1.75, 9.011, 10.332], [9.339, 2.092, 8.299], [1.422, 2.11, 6.464], [8.844, 5.83, 5.697], [1.598, 0.598, 7.044], [4.329, 5.635, 11.698], [5.659, 0.151, 11.311], [6.997, 10.08, 10.547], [9.036, 8.365, 6.355], [3.735, 3.456, 14.929], [6.899, 2.22, 7.137], [5.125, 1.167, 18.53], [2.257, 0.732, 8.522], [2.682, 2.329, 14.442], [8.394, 9.322, 10.248], [7.51, 6.721, 7.791], [4.508, 1.939, 7.925], [8.569, 0.456, 6.402], [1.095, 10.285, 12.681], [0.378, 6.312, 12.706], [5.689, 4.797, 7.318], [4.075, 1.783, 17.498], [2.621, 10.382, 6.008], [6.006, 6.187, 8.09], [9.541, 4.578, 6.412], [8.461, 1.982, 6.918], [9.721, 2.316, 13.228], [5.622, 6.389, 9.647], [8.323, 7.768, 10.716], [9.264, 9.726, 7.192], [7.657, 4.244, 15.535], [10.2, 2.66, 14.736], [1.624, 3.633, 7.018], [4.476, 0.556, 10.178], [0.882, 7.382, 15.572], [5.227, 0.574, 5.756], [2.937, 1.92, 12.922], [0.638, 4.596, 6.153], [7.018, 4.023, 14.097], [5.017, 7.252, 7.369], [1.298, 5.166, 12.056], [5.807, 5.519, 11.073], [9.304, 4.631, 8.046], [4.519, 5.859, 5.22], [5.155, 7.275, 5.743], [0.322, 10.137, 7.237], [1.236, 3.211, 14.481], [6.848, 3.294, 16.659], [6.736, 7.377, 5.359], [9.262, 3.754, 15.481], [4.384, 8.617, 5.321], [4.37, 9.854, 7.867], [0.973, 6.348, 14.256], [9.75, 3.372, 10.494], [0.674, 9.289, 11.479], [8.979, 3.137, 5.896], [1.436, 8.832, 15.174], [10.008, 3.449, 8.931], [3.278, 5.438, 21.46], [5.021, 5.492, 15.926], [3.344, 2.885, 23.958], [-0.154, 3.744, 20.06], [8.588, 1.474, 23.473], [3.346, 1.513, 25.433], [1.597, 4.003, 23.656], [0.256, 7.846, 12.18], [-0.154, 2.888, 23.954], [2.891, 7.738, 12.743], [3.215, 9.122, 20.359], [3.291, 7.866, 21.893], [5.093, 1.474, 23.472], [3.342, 6.772, 25.404], [8.502, 2.504, 19.9], [1.607, 6.589, 16.771], [1.619, 7.934, 19.807], [1.599, 9.259, 23.644], [3.238, 4.069, 19.998], [5.221, 4.968, 19.922], [6.845, 4.333, 25.477], [-0.09, 2.574, 21.763], [3.341, 4.33, 25.479], [-0.152, 8.143, 23.925], [5.093, 5.481, 25.042], [8.593, 4.0, 23.662], [-0.231, 5.314, 21.515], [3.351, 9.569, 25.463], [8.598, 0.218, 25.05], [1.461, 6.514, 21.314], [5.093, 4.001, 23.666], [-0.153, 4.333, 25.471], [6.848, 8.139, 23.929], [5.083, 1.214, 21.451], [-0.156, 6.773, 25.396], [5.09, 6.728, 23.45], [3.351, 0.078, 21.794], [8.68, 6.586, 21.246], [5.102, 9.257, 23.647], [1.597, 6.732, 23.446], [8.63, 10.381, 19.625], [3.45, 2.678, 21.684], [6.842, 1.515, 25.434], [-0.151, 9.57, 25.463], [-0.153, 1.514, 25.424], [8.539, 1.071, 21.322], [3.349, 8.14, 23.926], [6.842, 6.773, 25.405], [5.138, 6.472, 21.347], [0.004, 10.261, 17.898], [6.984, 5.334, 21.66], [6.145, 7.803, 17.58], [8.589, 6.729, 23.447], [6.851, 9.57, 25.468], [8.016, 9.949, 15.858], [4.619, 7.729, 19.761], [-0.09, 0.084, 21.362], [1.596, 5.481, 25.035], [-0.184, 7.866, 21.78], [6.842, 2.886, 23.96], [1.83, 10.493, 19.679], [6.941, 3.919, 20.29], [8.594, 5.48, 25.037], [-0.14, 3.325, 18.048], [1.709, 2.587, 19.805], [5.1, 0.218, 25.051], [1.601, 1.476, 23.471], [-0.082, 9.342, 19.682], [8.597, 9.258, 23.645], [1.6, 0.219, 25.048], [9.271, 5.921, 12.56], [1.636, 1.252, 21.365], [4.796, 3.676, 16.589], [6.849, 7.798, 21.572], [6.73, 0.118, 21.387], [4.394, 7.958, 15.167], [6.793, 8.956, 19.395], [8.16, 8.234, 13.38], [3.619, 4.434, 17.993], [10.251, 1.356, 15.67], [6.423, 0.497, 17.945], [1.462, 5.126, 19.717], [1.103, 2.886, 11.856], [9.811, 7.589, 15.911], [7.851, 5.716, 16.169], [5.409, 2.375, 19.641], [3.693, 7.909, 10.731], [8.551, 1.14, 17.443], [4.898, 9.439, 12.063], [4.588, 0.004, 19.558], [6.765, 2.634, 21.854], [8.582, 5.048, 19.614], [9.731, 5.823, 17.569], [6.858, 7.892, 15.482], [9.791, 9.704, 14.479], [3.6, 5.955, 13.912], [4.022, 6.896, 17.442], [6.718, 6.376, 12.143], [3.241, 9.697, 13.9], [6.454, 4.152, 10.659], [1.519, 1.464, 17.586], [9.088, 7.663, 19.435], [2.571, 1.073, 15.417], [7.655, 2.997, 12.148]]}, "notes_on_the_results": {"known_limit": "Where our DFT code holds a lanthanide's 4f shell in the core, it uses pslibrary's PAW files with an added f projector. That projector was set by agreement with VASP, so a repeat in VASP isn't wholly independent. "}, "run_times": ["melt and quench of 2 cells with the learned potential PET-MAD, 64 runs (174 atoms): 2,315 to 6,805 s each on 4 vCPUs (AMD EPYC, Intel Xeon).", "r²SCAN relaxation in our DFT code, 128 runs (174 atoms): 188 to 1,014 s each on 16 vCPUs (AMD EPYC, Intel Xeon).", "HSE06 single point in our DFT code, 4 runs (174 atoms): 614 to 946 s each on 16 vCPUs (AMD EPYC, Intel Xeon)."]}